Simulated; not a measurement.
{"material": "Ni₃Sn₄ on CdS(0001)", "family": "metallic compounds on III–V and II–VI semiconductors", "design": {"semiconductor": "CdS", "face": "(0001)", "contact": "Ni3Sn4"}, "name": "Ni₃Sn₄ on CdS(0001)", "semiconductor": "CdS", "semiconductor_face": "(0001)", "contact": "Ni3Sn4", "contact_structure": "relaxed from COD 2106093", "contact_space_group": "C2/m", "spin": "none, so any magnetic order is left out", "terminating_element": null, "segregated_element": null, "method": "Periodic cells of alternating semiconductor and contact, each with two interfaces and its own orientation of the contact, which takes the strain. The learned potential PET-MAD chose each cell's endings and arrangement. Our DFT code then relaxed all but the semiconductor's middle in r²SCAN (PAW, 480 eV). A barrier joins r²SCAN's Fermi level to the bulk's HSE06 band edges through the electrostatic potential in that middle, with spin–orbit coupling in the valence edge. It is the named face's, and the interface energy is the mean of that face's and the opposite one's. The interface energy is against the bulk semiconductor and the strained contact, whose strain energy is the learned potential's, at the chemical potentials given, which are in the middle of any range that is left free, and against the pure element for any added atoms. That with no reservoir has each cell at the potentials that favour it least, of those that the two crystals allow. A relaxation has settled once its forces are under 0.12 eV/Å and the next step promises under 0.03 eV, or once they are under 0.35 eV/Å and two steps have gained under 0.03 eV.", "check_against_measurements": {"summary": "This method failed its comparison with measurements on such contacts. Against 47 published barriers of cleanly laid contacts on III–V crystals, nearly all pure metals and two on an antimony-covered face, it was 0.30 eV off (root mean square), and 0.19 eV too low on average. The difference between two contacts on one crystal was 0.22 eV off, which is worse than the 0.17 eV of predicting none, though the difference between two semiconductors under one metal did beat that. These compounds, the ordered alloys and interface energies are unchecked. So these values are this method's, and aren't known to be a real contact's.", "properties": {}}, "notes": ["on this polar face the barrier is rough, as the potential's slope in the semiconductor's middle is followed in a straight line to the face", "every interface is clean and at 0 K; the search lets the outer 3 to 4 Å of each crystal mix, which for a reactive metal can take up most or all of the contact, as that may be only 11 Å thick", "the search is short and can miss the lowest arrangement, and the barriers have no image lowering or band bending", "the k-mesh is shifted to leave out the zone's centre, so states at a band's very edge aren't sampled; a negative barrier means that the Fermi level lies in the band, and its size is rough", "VASP supplied the band edges' small steps from the k-mesh to the true extrema, and the spin–orbit shift", "the search could add or remove outer atoms, so the element that meets the contact needn't be the one that usually ends this face", "the comparison with measurements above has no II–VI crystal; in a separate one, electron barriers on ZnS, ZnTe and CdTe were nearly 0.4 eV too low"], "caution": "Some of these results are doubtful; see the notes after them.", "electron_barrier_eV": 0.48, "hole_barrier_eV": 1.68, "hse06_band_gap_eV": 2.16, "interface_energy_J_per_m2": 0.76, "interface_energy_with_no_reservoir_J_per_m2": 1.28, "values_are": "means over the cells", "cells_without_a_result": 0, "barrier_standard_error_eV": 0.16, "barrier_standard_error_is": "from these cells' scatter", "chemical_potentials_against_the_elements_eV": {"Cd": -0.81, "S": -0.81, "Ni": -0.29, "Sn": -0.21}, "cells": [{"contact_face": "(310)", "contact_strains_percent": [6.0, -3.2], "area_angstrom2": 90.4, "formula": "Cd42Ni24S48Sn40", "electron_barrier_eV": 0.33, "hole_barrier_eV": 1.84, "interface_energy_J_per_m2": 0.72, "rough_electron_barrier_at_the_opposite_face_eV": 0.24, "k_mesh": [4, 4, 1], "largest_force_eV_per_angstrom": 0.077, "relaxation_settled": true, "thickest_mixed_layer_angstrom": 0.0, "contact_atoms": 64, "contact_atoms_over_3.6_angstrom_from_the_semiconductors": 46, "structure_from_the_learned_potential": {"lattice_angstrom": [[-4.17, -7.223, 0.0], [8.341, -7.223, 0.0], [0.636, -2.572, 39.209]], "species": ["Ni", "Ni", "Sn", "Sn", "Ni", "Ni", "Sn", "Sn", "Ni", "Ni", "Sn", "Sn", "Sn", "Sn", "Ni", "Sn", "Sn", "S", "S", "S", "S", "S", "S", "Cd", "Cd", "Cd", "Cd", "Cd", "Cd", "S", "S", "S", "S", "S", "S", "Cd", "Cd", "Cd", "Cd", "Cd", "Cd", "S", "S", "S", "S", "S", "S", "Cd", "Cd", "Cd", "Cd", "Cd", "Cd", "S", "S", "S", "S", "S", "S", "Cd", "Cd", "Cd", "Cd", "Cd", "Cd", "S", "S", "S", "S", "S", "S", "Cd", "Cd", "Cd", "Cd", "Cd", "Cd", "S", "S", "S", "S", "S", "S", "Cd", "Cd", "Cd", "Cd", "Cd", "Cd", "S", "S", "S", "S", "S", "S", "Cd", "Cd", "Cd", "Cd", "Cd", "Cd", "S", "S", "S", "S", "S", "S", "Sn", "Sn", "Sn", "Sn", "Sn", "Sn", "Ni", "Sn", "Sn", "Ni", "Ni", "Ni", "Ni", "Sn", "Sn", "Sn", "Sn", "Sn", "Sn", "Ni", "Ni", "Sn", "Sn", "Ni", "Ni", "Sn", "Sn", "Ni", "Ni", "Sn", "Sn", "Sn", "Sn", "Ni", "Ni", "Sn", "Sn", "Ni", "Ni", "Sn", "Sn", "Ni", "Ni", "Sn", "Sn", "Sn", "Sn"], "cartesian_positions_angstrom": [[0.917, -2.408, -17.349], [5.027, -5.898, -17.224], [-1.79, -7.457, -17.08], [2.354, -11.051, -16.833], [4.807, -10.574, -16.247], [0.604, -6.906, -16.142], [-1.142, -2.707, -15.615], [3.002, -6.375, -15.531], [0.309, -0.628, -15.528], [4.45, -4.291, -15.025], [6.295, -6.533, -15.005], [1.916, -2.888, -14.946], [0.729, -8.972, -14.716], [4.992, -12.679, -14.782], [-1.526, -7.587, -14.477], [4.476, -8.854, -14.422], [-0.225, -5.267, -14.397], [4.246, -4.732, -12.674], [-2.022, -8.196, -12.355], [1.95, -8.452, -12.298], [4.237, -12.115, -12.289], [6.068, -8.558, -12.147], [0.096, -4.808, -11.918], [2.291, -3.448, -11.567], [2.096, -10.892, -11.507], [4.068, -7.053, -11.502], [8.23, -7.32, -11.481], [-2.126, -3.69, -11.229], [0.015, -7.262, -11.148], [2.138, -3.569, -8.993], [2.101, -10.86, -8.957], [4.122, -7.164, -8.955], [8.298, -7.263, -8.928], [6.245, -10.85, -8.73], [0.007, -7.226, -8.673], [6.184, -8.392, -8.053], [0.081, -4.756, -8.04], [2.13, -8.476, -8.038], [4.138, -12.101, -8.033], [4.171, -4.778, -8.035], [-2.142, -8.437, -8.026], [4.17, -4.816, -5.5], [-2.085, -8.427, -5.5], [4.17, -12.039, -5.5], [2.085, -8.427, -5.5], [0.0, -4.816, -5.5], [6.256, -8.427, -5.5], [2.085, -10.835, -4.666], [0.0, -7.223, -4.666], [6.256, -10.835, -4.666], [4.17, -7.223, -4.666], [2.085, -3.612, -4.666], [0.0, 0.0, -4.666], [2.085, -10.835, -2.112], [0.0, -7.223, -2.112], [6.256, -10.835, -2.112], [4.17, -7.223, -2.112], [2.085, -3.612, -2.112], [0.0, 0.0, -2.112], [4.17, -4.816, -1.277], [-2.085, -8.427, -1.277], [4.17, -12.039, -1.277], [2.085, -8.427, -1.277], [0.0, -4.816, -1.277], [6.256, -8.427, -1.277], [4.17, -4.816, 1.277], [-2.085, -8.427, 1.277], [4.17, -12.039, 1.277], [2.085, -8.427, 1.277], [0.0, -4.816, 1.277], [6.256, -8.427, 1.277], [2.085, -10.835, 2.112], [0.0, -7.223, 2.112], [6.256, -10.835, 2.112], [4.17, -7.223, 2.112], [2.085, -3.612, 2.112], [0.0, 0.0, 2.112], [2.085, -10.835, 4.666], [0.0, -7.223, 4.666], [6.256, -10.835, 4.666], [4.17, -7.223, 4.666], [2.085, -3.612, 4.666], [0.0, 0.0, 4.666], [4.17, -4.816, 5.5], [-2.085, -8.427, 5.5], [4.17, -12.039, 5.5], [2.085, -8.427, 5.5], [0.0, -4.816, 5.5], [6.256, -8.427, 5.5], [-2.072, -8.461, 8.028], [2.212, -8.384, 8.03], [4.185, -12.082, 8.064], [6.193, -8.424, 8.066], [4.226, -4.813, 8.092], [0.025, -4.706, 8.097], [0.078, -7.183, 8.55], [0.011, -0.081, 8.799], [2.141, -10.775, 8.804], [6.212, -10.809, 8.896], [2.172, -3.612, 8.938], [4.243, -7.152, 9.097], [-0.315, -7.486, 11.021], [7.722, -7.171, 11.271], [2.037, -10.882, 11.407], [5.913, -10.833, 11.479], [3.539, -7.347, 11.547], [2.38, -3.509, 11.562], [0.252, -9.449, 12.355], [-3.123, -6.038, 12.795], [2.594, -5.597, 13.006], [6.841, -8.892, 13.015], [3.883, -10.223, 13.109], [-0.213, -6.333, 13.308], [4.515, -7.814, 13.561], [5.846, -5.653, 13.915], [1.603, -1.614, 13.94], [3.978, -12.171, 14.668], [-0.11, -8.553, 14.633], [3.648, -5.796, 15.338], [-0.408, -2.354, 15.368], [2.321, -8.078, 15.332], [-1.926, -4.429, 15.496], [5.564, -8.044, 15.915], [1.404, -4.349, 15.939], [0.218, -10.635, 16.001], [-4.054, -7.019, 16.082], [6.158, -5.555, 16.52], [2.027, -1.926, 16.482], [3.446, -10.576, 16.656], [-0.707, -6.969, 16.594], [5.885, -10.029, 17.406], [1.732, -6.452, 17.306], [4.118, -5.964, 18.103], [-0.039, -2.34, 18.14], [1.388, -11.0, 18.363], [-2.787, -7.383, 18.332], [3.228, -13.136, 18.799], [-0.892, -9.576, 18.727], [2.001, -8.504, 18.774], [-2.2, -4.898, 18.78], [3.839, -10.674, 19.267], [-0.316, -7.091, 19.193], [5.284, -8.462, 19.382], [1.151, -4.891, 19.292], [7.698, -7.962, 20.173], [3.577, -4.4, 20.166], [1.8, -11.089, 21.017], [-2.369, -7.493, 20.945], [3.235, -8.884, 21.055], [-0.919, -5.309, 20.991], [5.098, -11.04, 21.516], [0.94, -7.466, 21.473], [3.904, -6.42, 21.673], [-0.334, -2.823, 21.492]]}, "structure_relaxed_in_r2scan": {"lattice_angstrom": [[-4.17, -7.223, 0.0], [8.341, -7.223, 0.0], [0.687, -2.565, 39.252]], "species": ["Ni", "Ni", "Sn", "Sn", "Ni", "Ni", "Sn", "Sn", "Ni", "Ni", "Sn", "Sn", "Sn", "Sn", "Ni", "Sn", "Sn", "S", "S", "S", "S", "S", "S", "Cd", "Cd", "Cd", "Cd", "Cd", "Cd", "S", "S", "S", "S", "S", "S", "Cd", "Cd", "Cd", "Cd", "Cd", "Cd", "S", "S", "S", "S", "S", "S", "Cd", "Cd", "Cd", "Cd", "Cd", "Cd", "S", "S", "S", "S", "S", "S", "Cd", "Cd", "Cd", "Cd", "Cd", "Cd", "S", "S", "S", "S", "S", "S", "Cd", "Cd", "Cd", "Cd", "Cd", "Cd", "S", "S", "S", "S", "S", "S", "Cd", "Cd", "Cd", "Cd", "Cd", "Cd", "S", "S", "S", "S", "S", "S", "Cd", "Cd", "Cd", "Cd", "Cd", "Cd", "S", "S", "S", "S", "S", "S", "Sn", "Sn", "Sn", "Sn", "Sn", "Sn", "Ni", "Sn", "Sn", "Ni", "Ni", "Ni", "Ni", "Sn", "Sn", "Sn", "Sn", "Sn", "Sn", "Ni", "Ni", "Sn", "Sn", "Ni", "Ni", "Sn", "Sn", "Ni", "Ni", "Sn", "Sn", "Sn", "Sn", "Ni", "Ni", "Sn", "Sn", "Ni", "Ni", "Sn", "Sn", "Ni", "Ni", "Sn", "Sn", "Sn", "Sn"], "cartesian_positions_angstrom": [[0.908, -2.4, -17.398], [5.019, -5.908, -17.22], [-1.796, -7.456, -17.098], [2.328, -11.042, -16.81], [4.795, -10.591, -16.285], [0.581, -6.898, -16.184], [-1.152, -2.674, -15.604], [2.983, -6.369, -15.541], [0.32, -0.615, -15.582], [4.413, -4.28, -15.051], [6.315, -6.553, -14.993], [1.905, -2.849, -14.965], [0.732, -8.972, -14.75], [5.003, -12.677, -14.799], [-1.499, -7.569, -14.482], [4.433, -8.858, -14.469], [-0.239, -5.257, -14.412], [4.238, -4.75, -12.662], [-1.989, -8.197, -12.337], [1.955, -8.449, -12.277], [4.238, -12.124, -12.285], [6.094, -8.56, -12.102], [0.095, -4.819, -11.908], [2.28, -3.458, -11.606], [2.094, -10.889, -11.54], [4.082, -7.076, -11.514], [8.249, -7.334, -11.499], [-2.125, -3.694, -11.234], [0.026, -7.26, -11.137], [2.142, -3.567, -8.997], [2.105, -10.864, -8.958], [4.126, -7.165, -8.939], [8.308, -7.264, -8.917], [6.247, -10.858, -8.716], [0.012, -7.225, -8.651], [6.192, -8.396, -8.074], [0.09, -4.754, -8.056], [2.137, -8.483, -8.053], [4.14, -12.104, -8.048], [4.175, -4.776, -8.05], [-2.134, -8.44, -8.04], [4.17, -4.816, -5.5], [-2.085, -8.427, -5.5], [4.17, -12.039, -5.5], [2.085, -8.427, -5.5], [0.0, -4.816, -5.5], [6.256, -8.427, -5.5], [2.085, -10.835, -4.666], [0.0, -7.223, -4.666], [6.256, -10.835, -4.666], [4.17, -7.223, -4.666], [2.085, -3.612, -4.666], [0.0, 0.0, -4.666], [2.085, -10.835, -2.112], [0.0, -7.223, -2.112], [6.256, -10.835, -2.112], [4.17, -7.223, -2.112], [2.085, -3.612, -2.112], [0.0, 0.0, -2.112], [4.17, -4.816, -1.277], [-2.085, -8.427, -1.277], [4.17, -12.039, -1.277], [2.085, -8.427, -1.277], [0.0, -4.816, -1.277], [6.256, -8.427, -1.277], [4.17, -4.816, 1.277], [-2.085, -8.427, 1.277], [4.17, -12.039, 1.277], [2.085, -8.427, 1.277], [0.0, -4.816, 1.277], [6.256, -8.427, 1.277], [2.085, -10.835, 2.112], [0.0, -7.223, 2.112], [6.256, -10.835, 2.112], [4.17, -7.223, 2.112], [2.085, -3.612, 2.112], [0.0, 0.0, 2.112], [2.085, -10.835, 4.666], [0.0, -7.223, 4.666], [6.256, -10.835, 4.666], [4.17, -7.223, 4.666], [2.085, -3.612, 4.666], [0.0, 0.0, 4.666], [4.17, -4.816, 5.5], [-2.085, -8.427, 5.5], [4.17, -12.039, 5.5], [2.085, -8.427, 5.5], [0.0, -4.816, 5.5], [6.256, -8.427, 5.5], [-2.053, -8.469, 8.009], [2.229, -8.395, 8.021], [4.184, -12.087, 8.05], [6.208, -8.415, 8.041], [4.231, -4.811, 8.073], [0.026, -4.718, 8.073], [0.109, -7.188, 8.584], [0.038, -0.092, 8.827], [2.144, -10.785, 8.854], [6.211, -10.8, 8.887], [2.171, -3.622, 8.952], [4.266, -7.145, 9.121], [-0.419, -7.479, 11.011], [7.644, -7.14, 11.237], [1.987, -10.886, 11.442], [5.876, -10.788, 11.435], [3.501, -7.355, 11.536], [2.328, -3.541, 11.553], [0.186, -9.439, 12.346], [-3.153, -6.042, 12.778], [2.548, -5.619, 13.024], [6.828, -8.897, 13.025], [3.875, -10.232, 13.128], [-0.243, -6.321, 13.328], [4.508, -7.828, 13.553], [5.869, -5.684, 13.905], [1.553, -1.592, 13.943], [3.983, -12.177, 14.692], [-0.124, -8.551, 14.635], [3.658, -5.808, 15.328], [-0.437, -2.367, 15.425], [2.303, -8.09, 15.326], [-1.937, -4.441, 15.475], [5.539, -8.053, 15.921], [1.44, -4.333, 15.966], [0.233, -10.638, 15.988], [-4.068, -7.028, 16.123], [6.159, -5.549, 16.51], [2.002, -1.901, 16.464], [3.428, -10.553, 16.659], [-0.731, -6.944, 16.588], [5.9, -10.046, 17.417], [1.738, -6.456, 17.292], [4.129, -5.981, 18.106], [-0.031, -2.366, 18.182], [1.402, -11.028, 18.397], [-2.793, -7.416, 18.379], [3.223, -13.124, 18.806], [-0.89, -9.574, 18.698], [1.996, -8.514, 18.782], [-2.18, -4.918, 18.806], [3.868, -10.66, 19.263], [-0.301, -7.073, 19.175], [5.273, -8.444, 19.41], [1.16, -4.891, 19.293], [7.695, -7.949, 20.19], [3.598, -4.399, 20.16], [1.83, -11.115, 21.036], [-2.352, -7.498, 20.966], [3.248, -8.913, 21.095], [-0.878, -5.33, 21.036], [5.145, -11.048, 21.521], [0.963, -7.455, 21.476], [3.9, -6.424, 21.687], [-0.308, -2.811, 21.504]]}}, {"contact_face": "(31-1)", "contact_strains_percent": [4.7, -6.7], "area_angstrom2": 90.4, "formula": "Cd42Ni29S48Sn40", "electron_barrier_eV": 0.64, "hole_barrier_eV": 1.52, "interface_energy_J_per_m2": 0.8, "rough_electron_barrier_at_the_opposite_face_eV": 0.28, "k_mesh": [4, 4, 1], "largest_force_eV_per_angstrom": 0.051, "relaxation_settled": true, "thickest_mixed_layer_angstrom": 0.0, "contact_atoms": 69, "contact_atoms_over_3.6_angstrom_from_the_semiconductors": 50, "structure_from_the_learned_potential": {"lattice_angstrom": [[-8.341, 0.0, 0.0], [2.085, -10.835, 0.0], [-2.989, -0.061, 39.459]], "species": ["Sn", "Sn", "Sn", "Sn", "Ni", "Ni", "Ni", "Ni", "Ni", "Ni", "Sn", "Sn", "Sn", "Sn", "Sn", "Sn", "Sn", "Ni", "Sn", "S", "S", "S", "S", "S", "S", "Cd", "Cd", "Cd", "Cd", "Cd", "Cd", "S", "S", "S", "S", "S", "S", "Cd", "Cd", "Cd", "Cd", "Cd", "Cd", "S", "S", "S", "S", "S", "S", "Cd", "Cd", "Cd", "Cd", "Cd", "Cd", "S", "S", "S", "S", "S", "S", "Cd", "Cd", "Cd", "Cd", "Cd", "Cd", "S", "S", "S", "S", "S", "S", "Cd", "Cd", "Cd", "Cd", "Cd", "Cd", "S", "S", "S", "S", "S", "S", "Cd", "Cd", "Cd", "Cd", "Cd", "Cd", "S", "S", "S", "S", "S", "S", "Cd", "Cd", "Cd", "Cd", "Cd", "Cd", "S", "S", "S", "S", "S", "S", "Ni", "Ni", "Ni", "Sn", "Sn", "Ni", "Sn", "Sn", "Ni", "Sn", "Sn", "Ni", "Sn", "Sn", "Ni", "Ni", "Sn", "Sn", "Ni", "Ni", "Sn", "Sn", "Sn", "Sn", "Ni", "Ni", "Sn", "Sn", "Ni", "Ni", "Sn", "Sn", "Ni", "Ni", "Sn", "Sn", "Sn", "Sn", "Ni", "Ni", "Sn", "Sn", "Ni", "Ni", "Sn", "Sn", "Ni", "Ni", "Sn", "Sn"], "cartesian_positions_angstrom": [[0.54, -6.587, -17.582], [-4.674, -1.228, -17.526], [-4.478, -7.405, -17.354], [-1.355, -2.009, -17.141], [-1.993, -6.596, -17.318], [-7.222, -1.124, -17.266], [-0.394, -8.714, -16.284], [-5.667, -3.34, -16.195], [-3.706, -5.656, -15.724], [-0.583, 0.007, -15.693], [-4.38, -9.968, -15.635], [-1.252, -4.646, -15.485], [-3.173, -0.072, -15.264], [-6.3, -5.6, -15.227], [-2.35, -7.798, -14.897], [-7.436, -2.087, -14.769], [1.502, -8.45, -14.648], [-1.695, -2.045, -14.499], [-3.864, -3.395, -14.466], [-6.258, -1.248, -12.424], [-1.946, -1.331, -12.353], [0.045, -4.864, -12.339], [-2.113, -8.388, -12.304], [-4.148, -4.655, -12.174], [-6.345, -8.464, -12.143], [-4.098, -0.082, -11.618], [-4.206, -7.146, -11.495], [-8.276, -0.101, -11.389], [-6.35, -3.596, -11.355], [-0.082, -7.129, -11.311], [-1.912, -3.682, -11.291], [-4.163, 0.004, -9.028], [-4.186, -7.211, -8.942], [-8.324, -0.0, -8.873], [-6.258, -3.593, -8.838], [-0.029, -7.233, -8.806], [-2.081, -3.597, -8.792], [-2.135, -8.462, -8.05], [-6.25, -8.421, -8.045], [-4.178, -4.825, -8.04], [-2.106, -1.159, -8.044], [-6.213, -1.175, -8.04], [0.008, -4.811, -8.023], [-6.256, -8.427, -5.5], [0.0, -4.816, -5.5], [-2.085, -8.427, -5.5], [-4.17, -4.816, -5.5], [-6.256, -1.204, -5.5], [-2.085, -1.204, -5.5], [-4.17, -7.223, -4.666], [-6.256, -3.612, -4.666], [0.0, -7.223, -4.666], [-2.085, -3.612, -4.666], [-2.085, -10.835, -4.666], [0.0, 0.0, -4.666], [-4.17, -7.223, -2.112], [-6.256, -3.612, -2.112], [0.0, -7.223, -2.112], [-2.085, -3.612, -2.112], [-2.085, -10.835, -2.112], [0.0, 0.0, -2.112], [-6.256, -8.427, -1.277], [0.0, -4.816, -1.277], [-2.085, -8.427, -1.277], [-4.17, -4.816, -1.277], [-6.256, -1.204, -1.277], [-2.085, -1.204, -1.277], [-6.256, -8.427, 1.277], [0.0, -4.816, 1.277], [-2.085, -8.427, 1.277], [-4.17, -4.816, 1.277], [-6.256, -1.204, 1.277], [-2.085, -1.204, 1.277], [-4.17, -7.223, 2.112], [-6.256, -3.612, 2.112], [0.0, -7.223, 2.112], [-2.085, -3.612, 2.112], [-2.085, -10.835, 2.112], [0.0, 0.0, 2.112], [-4.17, -7.223, 4.666], [-6.256, -3.612, 4.666], [0.0, -7.223, 4.666], [-2.085, -3.612, 4.666], [-2.085, -10.835, 4.666], [0.0, 0.0, 4.666], [-6.256, -8.427, 5.5], [0.0, -4.816, 5.5], [-2.085, -8.427, 5.5], [-4.17, -4.816, 5.5], [-6.256, -1.204, 5.5], [-2.085, -1.204, 5.5], [-0.02, -4.728, 8.014], [-2.166, -1.189, 8.027], [-6.283, -1.327, 8.069], [-2.01, -8.431, 8.072], [-6.225, -8.435, 8.066], [-4.248, -4.881, 8.108], [-0.021, -0.069, 8.724], [-2.172, -3.63, 8.765], [0.046, -7.162, 8.828], [-2.165, -10.845, 8.854], [-4.115, -7.286, 8.91], [-6.308, -3.694, 9.125], [0.559, -5.987, 11.06], [-1.823, -3.118, 11.235], [2.011, -10.651, 11.253], [-4.598, -0.138, 11.349], [-3.86, -7.651, 11.472], [-5.322, -3.571, 11.617], [-3.688, -2.122, 12.039], [-0.938, -4.817, 12.187], [-4.406, -9.752, 12.255], [-2.283, -0.158, 12.815], [-5.272, -5.857, 12.841], [0.646, -6.653, 13.13], [-2.0, -6.863, 13.268], [-7.363, -1.008, 13.388], [-5.695, -2.883, 13.677], [-6.268, -8.76, 13.767], [-2.757, -3.67, 13.798], [-0.456, -8.83, 14.166], [0.464, -4.228, 14.166], [-2.853, -9.702, 14.235], [-3.753, -5.695, 14.856], [-0.816, -0.097, 14.947], [0.291, -6.859, 15.747], [-4.862, -1.455, 15.687], [-2.165, -7.722, 15.803], [-7.243, -2.322, 15.752], [-4.74, -7.731, 16.098], [-1.508, -2.294, 16.077], [-0.423, -9.897, 16.54], [-5.506, -4.506, 16.364], [-2.992, -9.906, 16.87], [0.23, -4.461, 16.812], [-5.402, -10.763, 16.834], [-2.221, -5.334, 16.836], [-6.46, -6.608, 17.645], [-3.293, -1.254, 17.623], [-2.358, -7.921, 18.421], [-7.479, -2.52, 18.417], [-4.745, -8.825, 18.487], [-1.571, -3.401, 18.467], [1.026, -8.768, 18.772], [-4.172, -3.384, 18.773], [-5.046, -0.193, 19.205], [0.149, -5.534, 19.219], [-7.652, -0.144, 19.532], [-2.46, -5.512, 19.52], [-1.717, -1.015, 19.557], [-4.873, -6.404, 19.547], [-0.741, -7.688, 20.258], [-5.905, -2.307, 20.345], [-4.884, -9.062, 21.151], [-1.808, -3.605, 21.208], [0.996, -9.866, 21.149], [-4.254, -4.44, 21.191], [-1.601, -9.791, 21.463], [-6.829, -4.362, 21.562]]}, "structure_relaxed_in_r2scan": {"lattice_angstrom": [[-8.341, 0.0, 0.0], [2.085, -10.835, 0.0], [-2.985, -0.061, 39.508]], "species": ["Sn", "Sn", "Sn", "Sn", "Ni", "Ni", "Ni", "Ni", "Ni", "Ni", "Sn", "Sn", "Sn", "Sn", "Sn", "Sn", "Sn", "Ni", "Sn", "S", "S", "S", "S", "S", "S", "Cd", "Cd", "Cd", "Cd", "Cd", "Cd", "S", "S", "S", "S", "S", "S", "Cd", "Cd", "Cd", "Cd", "Cd", "Cd", "S", "S", "S", "S", "S", "S", "Cd", "Cd", "Cd", "Cd", "Cd", "Cd", "S", "S", "S", "S", "S", "S", "Cd", "Cd", "Cd", "Cd", "Cd", "Cd", "S", "S", "S", "S", "S", "S", "Cd", "Cd", "Cd", "Cd", "Cd", "Cd", "S", "S", "S", "S", "S", "S", "Cd", "Cd", "Cd", "Cd", "Cd", "Cd", "S", "S", "S", "S", "S", "S", "Cd", "Cd", "Cd", "Cd", "Cd", "Cd", "S", "S", "S", "S", "S", "S", "Ni", "Ni", "Ni", "Sn", "Sn", "Ni", "Sn", "Sn", "Ni", "Sn", "Sn", "Ni", "Sn", "Sn", "Ni", "Ni", "Sn", "Sn", "Ni", "Ni", "Sn", "Sn", "Sn", "Sn", "Ni", "Ni", "Sn", "Sn", "Ni", "Ni", "Sn", "Sn", "Ni", "Ni", "Sn", "Sn", "Sn", "Sn", "Ni", "Ni", "Sn", "Sn", "Ni", "Ni", "Sn", "Sn", "Ni", "Ni", "Sn", "Sn"], "cartesian_positions_angstrom": [[0.528, -6.576, -17.616], [-4.654, -1.217, -17.542], [-4.506, -7.407, -17.352], [-1.34, -2.017, -17.159], [-2.004, -6.603, -17.351], [-7.192, -1.151, -17.276], [-0.367, -8.689, -16.334], [-5.673, -3.319, -16.226], [-3.671, -5.669, -15.735], [-0.573, 0.007, -15.733], [-4.366, -9.984, -15.643], [-1.22, -4.67, -15.473], [-3.131, -0.067, -15.336], [-6.313, -5.579, -15.274], [-2.329, -7.849, -14.931], [-7.44, -2.097, -14.774], [1.539, -8.436, -14.691], [-1.686, -2.039, -14.485], [-3.84, -3.413, -14.505], [-6.278, -1.254, -12.414], [-1.972, -1.334, -12.316], [0.033, -4.852, -12.264], [-2.128, -8.381, -12.304], [-4.157, -4.647, -12.177], [-6.363, -8.472, -12.152], [-4.108, -0.071, -11.623], [-4.227, -7.144, -11.528], [-8.295, -0.096, -11.401], [-6.343, -3.597, -11.339], [-0.085, -7.146, -11.322], [-1.942, -3.672, -11.278], [-4.169, 0.003, -9.019], [-4.194, -7.215, -8.951], [-8.327, -0.003, -8.862], [-6.258, -3.596, -8.812], [-0.033, -7.24, -8.799], [-2.088, -3.6, -8.764], [-2.142, -8.459, -8.061], [-6.252, -8.422, -8.053], [-4.18, -4.836, -8.044], [-2.109, -1.159, -8.051], [-6.217, -1.174, -8.046], [0.005, -4.818, -8.03], [-6.256, -8.427, -5.5], [0.0, -4.816, -5.5], [-2.085, -8.427, -5.5], [-4.17, -4.816, -5.5], [-6.256, -1.204, -5.5], [-2.085, -1.204, -5.5], [-4.17, -7.223, -4.666], [-6.256, -3.612, -4.666], [0.0, -7.223, -4.666], [-2.085, -3.612, -4.666], [-2.085, -10.835, -4.666], [0.0, 0.0, -4.666], [-4.17, -7.223, -2.112], [-6.256, -3.612, -2.112], [0.0, -7.223, -2.112], [-2.085, -3.612, -2.112], [-2.085, -10.835, -2.112], [0.0, 0.0, -2.112], [-6.256, -8.427, -1.277], [0.0, -4.816, -1.277], [-2.085, -8.427, -1.277], [-4.17, -4.816, -1.277], [-6.256, -1.204, -1.277], [-2.085, -1.204, -1.277], [-6.256, -8.427, 1.277], [0.0, -4.816, 1.277], [-2.085, -8.427, 1.277], [-4.17, -4.816, 1.277], [-6.256, -1.204, 1.277], [-2.085, -1.204, 1.277], [-4.17, -7.223, 2.112], [-6.256, -3.612, 2.112], [0.0, -7.223, 2.112], [-2.085, -3.612, 2.112], [-2.085, -10.835, 2.112], [0.0, 0.0, 2.112], [-4.17, -7.223, 4.666], [-6.256, -3.612, 4.666], [0.0, -7.223, 4.666], [-2.085, -3.612, 4.666], [-2.085, -10.835, 4.666], [0.0, 0.0, 4.666], [-6.256, -8.427, 5.5], [0.0, -4.816, 5.5], [-2.085, -8.427, 5.5], [-4.17, -4.816, 5.5], [-6.256, -1.204, 5.5], [-2.085, -1.204, 5.5], [-0.037, -4.756, 7.996], [-2.156, -1.204, 8.009], [-6.288, -1.348, 8.053], [-2.027, -8.442, 8.049], [-6.225, -8.438, 8.053], [-4.269, -4.883, 8.094], [-0.011, -0.07, 8.727], [-2.183, -3.654, 8.769], [0.023, -7.204, 8.856], [-2.161, -10.867, 8.834], [-4.116, -7.285, 8.92], [-6.339, -3.722, 9.154], [0.545, -5.982, 11.018], [-1.796, -3.102, 11.22], [2.017, -10.654, 11.258], [-4.567, -0.119, 11.326], [-3.841, -7.647, 11.49], [-5.306, -3.567, 11.625], [-3.637, -2.144, 12.022], [-0.916, -4.799, 12.19], [-4.383, -9.753, 12.258], [-2.287, -0.173, 12.815], [-5.272, -5.843, 12.856], [0.649, -6.621, 13.103], [-1.979, -6.857, 13.271], [-7.356, -0.996, 13.426], [-5.699, -2.893, 13.716], [-6.264, -8.751, 13.735], [-2.743, -3.662, 13.809], [-0.447, -8.839, 14.163], [0.452, -4.23, 14.192], [-2.861, -9.709, 14.263], [-3.733, -5.693, 14.853], [-0.819, -0.07, 14.957], [0.291, -6.852, 15.732], [-4.842, -1.453, 15.701], [-2.172, -7.72, 15.79], [-7.233, -2.311, 15.766], [-4.748, -7.732, 16.081], [-1.508, -2.285, 16.076], [-0.406, -9.873, 16.555], [-5.473, -4.505, 16.376], [-2.964, -9.913, 16.909], [0.28, -4.478, 16.864], [-5.388, -10.758, 16.858], [-2.2, -5.319, 16.839], [-6.453, -6.6, 17.643], [-3.279, -1.245, 17.645], [-2.358, -7.921, 18.425], [-7.474, -2.515, 18.441], [-4.777, -8.798, 18.48], [-1.592, -3.385, 18.467], [1.014, -8.761, 18.794], [-4.185, -3.397, 18.769], [-5.05, -0.195, 19.237], [0.162, -5.534, 19.268], [-7.632, -0.131, 19.568], [-2.439, -5.513, 19.543], [-1.698, -1.014, 19.59], [-4.865, -6.389, 19.557], [-0.752, -7.697, 20.279], [-5.891, -2.321, 20.375], [-4.896, -9.04, 21.157], [-1.808, -3.605, 21.208], [0.969, -9.848, 21.179], [-4.279, -4.424, 21.218], [-1.614, -9.818, 21.47], [-6.825, -4.385, 21.602]]}}], "notes_on_the_results": {"notes": ["in cells 1 and 2 the two interfaces together are rich in the semiconductor's anions, as the search could choose among a face's endings and add atoms; a real contact with fewer to draw on could have another barrier", "the search could add or remove atoms at the chemical potentials given, as if from a reservoir, and the interface energy includes what that gained; had the two crystals been their only source, with pure elements left over, the same cells would give 1.28 J/m², or less if those elements reacted in turn", "the calculated gap is 0.2 to 0.4 eV narrower than the measured one"]}, "run_times": ["structure search with the learned potential PET-MAD, 2 runs (154 to 159 atoms): 701 to 1,086 s each on 16 vCPUs (AMD EPYC).", "r²SCAN relaxation in our DFT code, 2 runs (154 to 159 atoms): 264 to 294 s each on 16 vCPUs (AMD EPYC).", "r²SCAN single point in our DFT code (154 atoms): 851 s on 60 vCPUs (AMD EPYC).", "r²SCAN single point in our DFT code (159 atoms): 475 s on 60 vCPUs (AMD EPYC)."]}